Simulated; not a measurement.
{"material": "amorphous Hf₀.₈Mg₀.₂O₁.₈ on Si", "family": "amorphous insulators on silicon, germanium and other cubic channels", "design": {"channel": "Si", "host": "Hf", "guest": "Mg", "share": 0.2, "nitrogen": 0}, "what": "one cell of amorphous Hf₀.₈Mg₀.₂O₁.₈", "formula": "Hf28Mg7O63", "method": "Quenched from the melt with the learned potential PET-MAD, which also gave the vibrations, and relaxed with its cell in r²SCAN (our DFT code). The gap with vibrations is from one snapshot, so its difference from the gap at rest is noisy. A gap is at Γ. It passes over one filled level for every 20 anions, and up to as many empty ones that are spread over fewer than ten atoms. The optical permittivity is from r²SCAN in VASP.", "check_against_measurements": {"summary": "This method failed its check, against internal photoemission from one group on 12 channels and photoemission from seven groups on silicon. Between channels, a change in the insulator's conduction edge over the channel's valence edge was 0.68 eV off (root mean square), where 0.5 was allowed and predicting no change gives 0.70. A change of insulator was 0.69 eV off for electrons, against 0.64, and 0.87 for holes, against 0.92. Without silica, both were about twice as far off as predicting no change. Against internal photoemission, the conduction edges of insulators other than silica lay 0.5 eV too low on silicon, on average, and 0.5 eV too high on germanium. Barriers for holes were 0.7 eV too high on average, and Al₂O₃'s and HfO₂'s on silicon 0.9 to 2.3 eV too high. Nine of the alloy channels weren't compared, SiGe among them. The channel's gap, which the barrier for electrons subtracts, is unchecked, as are the density, the permittivity and the bonds.", "properties": {}}, "caveats": ["By our own rule, a cell is partly crystallised if its cations' strongest Bragg peak is over half a perfect crystal's. Glassy ones have 0.15 to 0.4 of it, and some lie between.", "The hybrid's gaps of these glasses can miss those of real films by about 2 eV either way. Silica's is 9.9 eV against a measured 8.9 (Afanas'ev and Stesmans, 2000)."], "quench_ps": 13.8, "partly_crystallised": false, "density_g_cm3": 7.999, "optical_permittivity_zz": 3.808, "gap_ev": {"r2scan": 4.66, "hse06": 5.727, "dielectric_dependent_pbe0": 6.595, "dielectric_dependent_pbe0_with_vibrations": 6.156}, "cations": {"Hf": {"anions_around": 6.071, "median_bond_angstrom": 2.085}, "Mg": {"anions_around": 4.714, "median_bond_angstrom": 2.033}}, "largest_force_left_ev_angstrom": 0.033, "structure_from_learned_potential": {"lattice_angstrom": [[10.847, 0.0, 0.0], [0.0, 10.847, 0.0], [0.0, 0.0, 10.847]], "sites_fractional": [["O", 0.3748, 0.4778, 0.8695], ["Hf", 0.2266, 0.7921, 0.8044], ["Hf", 0.8865, 0.2594, 0.5604], ["Hf", 0.1933, 0.3169, 0.485], ["O", 0.0866, 0.0455, 0.2837], ["O", 0.5687, 0.3852, 0.3838], ["O", 0.5323, 0.7071, 0.306], ["Hf", 0.6299, 0.0954, 0.164], ["Hf", 0.9529, 0.1781, 0.283], ["Mg", 0.6719, 0.8649, 0.9586], ["O", 0.653, 0.5004, 0.8434], ["O", 0.7317, 0.2946, 0.649], ["Hf", 0.0851, 0.478, 0.7484], ["Hf", 0.3225, 0.5273, 0.048], ["O", 0.7607, 0.6149, 0.3254], ["O", 0.504, 0.2732, 0.6251], ["O", 0.8498, 0.6937, 0.9449], ["O", 0.4689, 0.6536, 0.9849], ["Hf", 0.44, 0.3267, 0.2389], ["O", 0.8803, 0.3561, 0.2361], ["Hf", 0.8719, 0.1373, 0.9685], ["Hf", 0.6807, 0.8121, 0.3333], ["O", 0.0334, 0.3098, 0.6719], ["O", 0.6957, 0.5946, 0.6051], ["O", 0.4737, 0.0251, 0.752], ["Mg", 0.1971, 0.9716, 0.5347], ["O", 0.3967, 0.7503, 0.7146], ["O", 0.8232, 0.1223, 0.1496], ["O", 0.2663, 0.0867, 0.0587], ["Hf", 0.1891, 0.2422, 0.9984], ["O", 0.2389, 0.4068, 0.6544], ["O", 0.0267, 0.2935, 0.4206], ["Hf", 0.9957, 0.8466, 0.3479], ["O", 0.2258, 0.4908, 0.426], ["O", 0.6269, 0.2964, 0.1517], ["O", 0.3526, 0.9093, 0.1944], ["Hf", 0.1603, 0.6109, 0.2978], ["O", 0.8596, 0.3524, 0.9852], ["O", 0.3202, 0.981, 0.4124], ["O", 0.2706, 0.1974, 0.827], ["O", 0.6653, 0.7816, 0.1227], ["Hf", 0.1098, 0.1262, 0.7285], ["O", 0.0252, 0.9321, 0.5055], ["O", 0.5681, 0.0125, 0.0122], ["O", 0.826, 0.9656, 0.9394], ["Hf", 0.4137, 0.0634, 0.922], ["O", 0.4575, 0.1424, 0.2157], ["O", 0.9781, 0.592, 0.1739], ["Hf", 0.3922, 0.3355, 0.7529], ["O", 0.9302, 0.5458, 0.673], ["O", 0.7126, 0.5225, 0.1073], ["Mg", 0.6233, 0.1592, 0.7273], ["O", 0.1051, 0.4162, 0.9283], ["O", 0.3084, 0.6741, 0.1901], ["O", 0.465, 0.4916, 0.1696], ["O", 0.1187, 0.7969, 0.2247], ["O", 0.691, 0.994, 0.6511], ["O", 0.1705, 0.6391, 0.7091], ["Hf", 0.7222, 0.4355, 0.2779], ["O", 0.8898, 0.8041, 0.7212], ["O", 0.6391, 0.9834, 0.2992], ["O", 0.7241, 0.1974, 0.885], ["O", 0.2659, 0.7206, 0.4428], ["O", 0.1731, 0.4777, 0.1646], ["Hf", 0.8519, 0.6057, 0.5052], ["Hf", 0.5447, 0.8775, 0.6669], ["Hf", 0.8234, 0.6791, 0.1214], ["Mg", 0.7865, 0.645, 0.7747], ["O", 0.3437, 0.8913, 0.9263], ["Hf", 0.279, 0.0718, 0.2585], ["Mg", 0.9401, 0.8394, 0.89], ["O", 0.5039, 0.2517, 0.8839], ["Hf", 0.9955, 0.4262, 0.0975], ["O", 0.1743, 0.9488, 0.7133], ["Hf", 0.2352, 0.8169, 0.0751], ["O", 0.855, 0.835, 0.2355], ["Hf", 0.6159, 0.4186, 0.5677], ["O", 0.3332, 0.3277, 0.0758], ["O", 0.9316, 0.1005, 0.6723], ["Hf", 0.3909, 0.8126, 0.3552], ["O", 0.0449, 0.1474, 0.9034], ["O", 0.2292, 0.6681, 0.9591], ["O", 0.105, 0.8582, 0.9425], ["O", 0.2918, 0.254, 0.3382], ["O", 0.4639, 0.5063, 0.6489], ["O", 0.8121, 0.8051, 0.4738], ["Mg", 0.2978, 0.5911, 0.5762], ["O", 0.0595, 0.2488, 0.1306], ["O", 0.5332, 0.8455, 0.4872], ["O", 0.0113, 0.6689, 0.4119], ["Hf", 0.8627, 0.9356, 0.6074], ["Hf", 0.6746, 0.3625, 0.964], ["Hf", 0.5035, 0.6152, 0.8128], ["O", 0.2039, 0.1516, 0.5717], ["O", 0.8022, 0.4236, 0.4635], ["O", 0.848, 0.1341, 0.429], ["O", 0.6282, 0.7685, 0.8002], ["Mg", 0.5474, 0.6467, 0.1405]]}, "structure_after_r2scan": {"lattice_angstrom": [[11.022, -0.197, -0.163], [-0.197, 10.817, 0.152], [-0.163, 0.152, 10.761]], "sites_fractional": [["O", 0.3688, 0.4804, 0.8725], ["Hf", 0.2254, 0.7882, 0.805], ["Hf", 0.8875, 0.2589, 0.5536], ["Hf", 0.1924, 0.3133, 0.4855], ["O", 0.0843, 0.0441, 0.2823], ["O", 0.5761, 0.3853, 0.3885], ["O", 0.5353, 0.7143, 0.306], ["Hf", 0.626, 0.0987, 0.1704], ["Hf", 0.9512, 0.173, 0.2799], ["Mg", 0.6707, 0.8746, 0.959], ["O", 0.6454, 0.5001, 0.8426], ["O", 0.7365, 0.2926, 0.6402], ["Hf", 0.0901, 0.4738, 0.7439], ["Hf", 0.3178, 0.528, 0.0525], ["O", 0.7623, 0.6138, 0.3181], ["O", 0.5081, 0.2782, 0.6409], ["O", 0.8539, 0.6909, 0.9401], ["O", 0.4661, 0.6562, 0.9886], ["Hf", 0.4416, 0.3249, 0.2454], ["O", 0.8815, 0.3518, 0.2324], ["Hf", 0.8684, 0.1428, 0.9664], ["Hf", 0.6915, 0.8094, 0.3161], ["O", 0.0394, 0.3086, 0.6606], ["O", 0.7062, 0.5914, 0.6025], ["O", 0.4813, 0.0331, 0.7625], ["Mg", 0.1944, 0.9731, 0.5374], ["O", 0.3951, 0.7555, 0.7255], ["O", 0.8155, 0.1206, 0.1464], ["O", 0.2586, 0.0831, 0.0616], ["Hf", 0.1841, 0.2383, 0.9987], ["O", 0.2445, 0.4036, 0.6555], ["O", 0.0287, 0.2836, 0.4151], ["Hf", 0.0021, 0.8506, 0.3422], ["O", 0.2177, 0.4884, 0.4267], ["O", 0.6268, 0.2978, 0.1587], ["O", 0.3538, 0.9128, 0.1979], ["Hf", 0.1579, 0.6125, 0.2969], ["O", 0.8567, 0.3559, 0.9794], ["O", 0.3133, 0.9756, 0.4157], ["O", 0.2709, 0.1968, 0.8318], ["O", 0.6716, 0.7778, 0.1175], ["Hf", 0.1086, 0.1211, 0.7285], ["O", 0.0227, 0.9342, 0.5033], ["O", 0.567, 0.0132, 0.0199], ["O", 0.8269, 0.9689, 0.9348], ["Hf", 0.4135, 0.0675, 0.9279], ["O", 0.4557, 0.1413, 0.2184], ["O", 0.9765, 0.5886, 0.1729], ["Hf", 0.3938, 0.3391, 0.761], ["O", 0.9387, 0.544, 0.6699], ["O", 0.7111, 0.5195, 0.104], ["Mg", 0.6298, 0.1576, 0.7207], ["O", 0.1055, 0.4146, 0.9264], ["O", 0.3045, 0.6737, 0.1895], ["O", 0.4601, 0.4928, 0.1769], ["O", 0.1231, 0.8004, 0.2246], ["O", 0.6915, 0.9957, 0.6474], ["O", 0.1764, 0.6357, 0.7042], ["Hf", 0.7298, 0.4311, 0.2789], ["O", 0.884, 0.8077, 0.7144], ["O", 0.6404, 0.9795, 0.3035], ["O", 0.7174, 0.1979, 0.8843], ["O", 0.2711, 0.7134, 0.4396], ["O", 0.1681, 0.4774, 0.1657], ["Hf", 0.8599, 0.6071, 0.5037], ["Hf", 0.5412, 0.8851, 0.6744], ["Hf", 0.8271, 0.6756, 0.1158], ["Mg", 0.7822, 0.6491, 0.7719], ["O", 0.3405, 0.896, 0.9273], ["Hf", 0.2786, 0.07, 0.2609], ["Mg", 0.9383, 0.8454, 0.8849], ["O", 0.4997, 0.2604, 0.9065], ["Hf", 0.9953, 0.425, 0.0937], ["O", 0.1693, 0.9465, 0.7157], ["Hf", 0.2357, 0.8194, 0.0752], ["O", 0.8635, 0.835, 0.2246], ["Hf", 0.6176, 0.4217, 0.5728], ["O", 0.3234, 0.3273, 0.0859], ["O", 0.9335, 0.0986, 0.6655], ["Hf", 0.3961, 0.8136, 0.3598], ["O", 0.0393, 0.1489, 0.8981], ["O", 0.2275, 0.6683, 0.9592], ["O", 0.104, 0.8531, 0.9401], ["O", 0.2965, 0.2512, 0.3457], ["O", 0.4668, 0.5104, 0.6502], ["O", 0.8145, 0.804, 0.464], ["Mg", 0.2996, 0.5858, 0.5757], ["O", 0.0503, 0.2437, 0.1235], ["O", 0.5184, 0.8469, 0.5011], ["O", 0.0146, 0.6718, 0.4107], ["Hf", 0.8567, 0.9383, 0.5948], ["Hf", 0.6711, 0.3621, 0.9656], ["Hf", 0.4993, 0.6189, 0.8177], ["O", 0.2083, 0.1499, 0.5772], ["O", 0.8165, 0.4256, 0.4589], ["O", 0.8433, 0.1302, 0.4253], ["O", 0.6287, 0.7702, 0.8019], ["Mg", 0.5504, 0.6436, 0.1435]]}, "run_times": ["r²SCAN and HSE06 on the channel's crystal in our DFT code (8 atoms): 26 s on 16 vCPUs (Intel Xeon).", "melt, quench and vibrations of the glass with PET-MAD, 6 runs (98 atoms): 1,162 to 2,651 s each on 4 vCPUs (AMD EPYC, Intel Xeon).", "r²SCAN relaxation of the glass in our DFT code, 6 runs (98 atoms): 187 to 298 s each on 16 vCPUs (AMD EPYC).", "levels of the glass in our DFT code, once with HSE06 and twice with dielectric-dependent PBE0, 6 runs (98 atoms): 358 to 426 s each on 16 vCPUs (AMD EPYC).", "melt and quench of the insulator on the channel with PET-MAD, 10 runs (216 atoms): 717 to 1,215 s each on 16 vCPUs (AMD EPYC, Intel Xeon).", "r²SCAN relaxation of the stack in our DFT code, 10 runs (216 atoms): 126 to 201 s each on 16 vCPUs (AMD EPYC, Intel Xeon)."]}